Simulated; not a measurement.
{"formula": "AcCl3", "space_group": "P6_3/m", "property": "point defect", "of": {"defect": "Se on Cl's site"}, "method": {"name": "r²SCAN+rVV10 supercell at one k-point, searched from several starting structures in PBEsol, corrected for its size, and set against HSE06's band edges", "program": "VASP 6.6.1, with our DFT code for the band edges and the permittivity, and pydefect 0.10.1 for the correction", "known_error": "Twenty-four acceptors' levels were 0.26 eV from measured ones on average, and mostly too deep; formation energies were 0.5 eV off for Schottky and Frenkel pairs, nearly all in halides, and a like calculation of neutral oxygen vacancies was 0.8 eV off."}, "notes": ["Charges from +3 to −1 were calculated, in a supercell of 48 atoms whose images lie 11.9 Å apart. There, at one mean-value k-point, away from Γ, VASP relaxed 15 defect structures with PBEsol, and then, with r²SCAN+rVV10, the best at each charge that the defect held. A relaxation stops, often at its first step in the second functional, once it is predicted to gain under 4 meV more in the first or 8 meV in the second, and that gain is counted. One that runs out of steps may have up to 50 meV left. The size correction (after Kumagai and Oba) uses a static permittivity of 7.0 to 9.3 by axis.", "The remaining notes are on the crystal's structure and ground state.", "The gap of a halide in r²SCAN+rVV10 is typically 25 to 35% too narrow, by our tests."], "caution": "Some of these results are doubtful; see the notes after them.", "structure": {"cell": {"a": 7.615, "c": 4.553}, "sites": [["Ac", "2c", "1/3", "2/3", 0.25], ["Cl", "6h", 0.3861, 0.0867, 0.25]], "relaxed_in": "r²SCAN+rVV10", "starting_structure": "a measured one from the Crystallography Open Database"}, "values": {"host_band_gap_eV": 6.37, "stable_charges": [3, 2, 1, 0, -1], "further_charges_may_be_stable": true, "transition_levels": [{"charges": "+3/+2", "above_valence_band_eV": 1.07, "below_conduction_band_eV": 5.3}, {"charges": "+2/+1", "above_valence_band_eV": 1.49, "below_conduction_band_eV": 4.88}, {"charges": "+1/0", "above_valence_band_eV": 1.88, "below_conduction_band_eV": 4.49}, {"charges": "0/-1", "above_valence_band_eV": 2.76, "below_conduction_band_eV": 3.61}], "formation_energy_with_fermi_level_at_valence_band_top_eV": {"+3": -3.01, "+2": -1.94, "+1": -0.45, "0": 1.43, "-1": 4.19}, "formation_energy_with_fermi_level_in_mid_gap_eV": 1.0, "growth_for_these_energies": {"favours_the_defect": "most", "chemical_potentials_from_elements_at_0_K_eV": {"Se": 0.0, "Cl": -1.87}, "in_equilibrium_with": ["elemental Se", "solid AcSe₂ (structure by analogy)"]}, "unpaired_electrons": {"+3": 0, "+2": 1, "+1": 0, "0": 1, "-1": 0}, "capture_of_a_carrier": {"charge_before": 0, "captures": "electron", "zero_phonon_line_eV": 3.61, "relaxation_energy_eV": 0.91, "mean_phonon_energy_meV": 18, "huang_rhys_factor": 50.2, "classical_barrier_to_nonradiative_capture_eV": 1.99, "emission_peak_if_radiative_eV": 2.7, "emission_width_at_300_K_eV": 0.52}}, "ground_state": {"method": "r²SCAN+rVV10", "program": "our DFT code", "energy_above_hull_meV_per_atom": 0, "magnetic_order": "none"}, "notes_on_the_results": {"notes": ["Aligned by the mean electrostatic potential, HSE06's valence-band top lies 0.57 eV below r²SCAN+rVV10's, and its conduction-band bottom 0.22 eV above r²SCAN+rVV10's, whose gap is 5.58 eV with the supercell's settings. These values leave out spin–orbit coupling, which narrows the ground state's gap by 0.05 eV. Unless it is said below, a deep level stays put while those edges move, so its depth changes by that edge's shift.", "At a charge of −1, it has 3 Ac at 3.00 Å and 8 Cl at 3.50 to 3.70 Å, where Cl had 3 Ac at 3.02 to 3.04 Å and 8 Cl at 3.50 Å. At a charge of 0, with one unpaired electron and 82% of the atoms' spin on one Se, it has 3 Ac at 3.12 Å and 8 Cl at 3.42 to 3.61 Å, where Cl had 3 Ac at 3.02 to 3.04 Å and 8 Cl at 3.50 Å. At a charge of +1, it has 5 Cl at 2.25 to 3.55 Å and 1 Ac at 3.15 Å, where Cl had 3 Ac at 3.02 to 3.04 Å and 8 Cl at 3.50 Å (of which 2 Ac are now 3.24 to 3.40 Å away and 3 Cl are now 3.74 to 3.80 Å away), and lies 0.5 Å off the site, and one Cl atom has moved 0.9 Å towards the defect's site. At a charge of +2, with one unpaired electron and 73% of the atoms' spin on one Se, it has 4 Cl at 2.34 to 3.30 Å, where Cl had 3 Ac at 3.02 to 3.04 Å and 8 Cl at 3.50 Å (of which 3 Ac are now 3.50 to 4.37 Å away and 4 Cl are now 3.98 to 4.78 Å away), and lies 1.4 Å off the site, and one Cl atom has moved 1.4 Å towards the defect's site. At a charge of +3, it has 4 Cl at 2.29 to 2.83 Å, where Cl had 3 Ac at 3.02 to 3.04 Å and 8 Cl at 3.50 Å (of which 3 Ac are now 3.75 to 4.31 Å away and 4 Cl are now 4.10 to 4.90 Å away), and lies 1.4 Å off the site, and 2 Cl atoms have moved 1.1 Å towards the defect's site.", "At a charge of 0 the defect can capture an electron from the conduction-band bottom, which frees 3.61 eV. The atoms then move, by 5.9 amu^½ Å in mass-weighted distance, and give 0.91 eV to phonons, so the emission peaks at 2.70 eV. Of that relaxation, 0.33 eV is the correction for the cell's size, mostly for the ions' polarisation beyond it. The motion and its forces are only those within the cell. By the forces that set off that motion, the phonons' mean energy is 18 meV, and so the Huang–Rhys factor is 50. That makes the band 0.30 eV wide at half its height in the cold, and 0.52 eV at 300 K. The two states' parabolas cross 2.0 eV up, which is the classical barrier to capture without light. Any error in HSE06's gap passes into these energies. Stiff modes rule the phonons' mean energy, so the Huang–Rhys factor is a lower bound. In our tests in GaN, this method's emission peaks were 0.15 to 0.9 eV too low.", "At a charge of +3 at least one starting structure didn't settle, or rearranged the whole cell, and is left out.", "Cl₂ is taken as no richer than at 1000 K and 1 bar, and all else is at 0 K. With the Fermi level less than 1.00 eV above the valence-band top, or less than 2.18 eV below the conduction-band bottom, its energy is below zero, so it would form until it had pushed the Fermi level back.", "The size correction reaches 1.8 eV, so the energy at a charge of +3 is less sure. No charge more positive than +3 was calculated, though it may reach one, so a level may be missing, and the formation energy too high. Only the nearest neighbours are listed, so longer bonds may be left out. HSE06 often makes so wide a gap too narrow, by a few tenths of an eV or, in the widest, by over 2 eV, so levels may lie further from one edge or both than is given, and one just inside the true gap may be missed. The edges' error also passes into the formation energies of charged states, and of those with a shallow or localised carrier.", "The remaining notes are on the crystal's structure and ground state.", "Learned potentials relaxed some other structures of this formula and put them higher, and DFT didn't calculate them, so one may still be lower."]}, "run_times": {"this_property": ["Our DFT code, r²SCAN single point, 2 runs (8 atoms): 4 s (45 k-points) and 9 s (200 k-points) on 4 vCPUs (AMD EPYC).", "Our DFT code, r²SCAN single point with band energies, 3 runs (8 atoms): from 4 s (45 k-points, bands at 11 k-points) to 10 s (112 k-points, bands at 4 k-points) on 4 vCPUs (AMD EPYC), summing to 23 s.", "Our DFT code, HSE06 single point with band energies (8 atoms, 36 k-points, bands at 1 k-point): 40 s on 16 vCPUs (AMD EPYC).", "Our DFT code, r²SCAN DFPT Γ-point phonons, permittivity and Born charges with their ground state (8 atoms, 45 k-points, 96-point k-mesh for the field's response in a reduced basis, 640-point k-mesh for the sum of the electric susceptibility): 2.0 min on 16 vCPUs (AMD EPYC).", "pydefect, finite-size charge corrections, 18 runs: 2 to 3 s each on 4 vCPUs (Intel Xeon), summing to 39 s.", "Its runs, timed or not, include those on the perfect crystal, and any on an element, but not those behind its hull of competing phases."]}}